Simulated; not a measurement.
{"formula": "NaScSn2F8", "space_group": "P-1", "property": "effective masses", "method": {"name": "r²SCAN+rVV10 without spin–orbit coupling or phonons, as the bare bands' conductivity masses, averaged over each edge's carriers at 300 K", "program": "The DFT code and BoltzTraP2 26.3.1", "known_error": "We have no test on bands as narrow as its holes', whose masses depend strongly on the functional, and whose real carriers often hop as small polarons, while in our tests the electrons' masses of 12 semiconductors were 8% off HSE06's."}, "notes": ["A carrier's mass is the harmonic mean over directions.", "The distance to the next band is the least at one k-point, among the states within 0.1 eV of the edge.", "Coordinates of k are in the reciprocal axes of the conventional cell.", "The remaining notes are on the crystal's structure and ground state.", "The gap of a halide in r²SCAN+rVV10 is typically 25 to 35% too narrow, by our tests."], "caution": "The crystal's structure or ground state is in some doubt; see the notes after the results.", "structure": {"cell": {"a": 5.396, "b": 5.428, "c": 7.763, "alpha": 68.37, "beta": 65.52, "gamma": 77.71}, "sites": [["Na", "1a", 0, 0, 0], ["Sc", "1b", 0, 0, 0.5], ["Sn", "2i", 0.4185, 0.4718, 0.8008], ["F", "2i", 0.3477, 0.2038, 0.358], ["F", "2i", 0.0729, -0.1342, 0.7517], ["F", "2i", 0.2337, 0.6826, 0.4292], ["F", "2i", 0.3033, 0.6691, 0.0451]], "relaxed_in": "r²SCAN+rVV10", "starting_structure": "a calculated one from the Alexandria database"}, "values": {"electron_mass_mₑ": 0.86, "electron_masses_by_direction_mₑ": {"at 17° from the normal to the ac plane": 0.56, "at 14° from the normal to the bc plane": 0.96, "at 8° from c": 1.5}, "electron_density_of_states_mass_mₑ": 0.9, "effective_density_of_conduction_states_at_300_K_per_cm3": 2.1e+19, "conduction_bottom_at": "zone-boundary point k = (0, 0.5, 0)", "distance_to_the_next_conduction_band_eV": 0.6, "hole_mass_mₑ": 3.1, "hole_masses_by_direction_mₑ": {"at 8° from c": 1.8, "at 5° from [1−10]": 3.5, "at 19° from [11−1]": 9.2}, "hole_density_of_states_mass_mₑ": 4.6, "effective_density_of_valence_states_at_300_K_per_cm3": 2.5e+20, "valence_top_at": "zone-boundary point k = (0.5, 0.5, 0)", "distance_to_the_next_valence_band_eV": 0.41}, "ground_state": {"method": "r²SCAN+rVV10", "program": "dft", "energy_above_hull_meV_per_atom": 50, "magnetic_order": "none"}, "notes_on_the_results": {"notes": ["The remaining notes are on the crystal's structure and ground state.", "The crystal's relaxation moved far from the starting structure.", "The crystal's strongest bonds, judged by their lengths, formed layers before its relaxation, and now form a three-dimensional network."]}, "run_times": {"this_property": ["r²SCAN+rVV10 single point with band energies, 5 runs (12 atoms, 60 k-points): from 10 s (bands at 152 k-points) to 14 s (bands at 320 k-points) on 16 vCPUs (Intel Xeon), summing to 61 s.", "BoltzTraP2, band interpolation and Boltzmann transport (12 atoms, 3 bands, 669 irreducible k-points): 15 s on 4 vCPUs (AMD EPYC).", "Together these used 17 vCPU-minutes."]}}